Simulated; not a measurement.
{"material": "amorphous Si₂Y₂O₇ on InGaAs₂", "family": "amorphous insulators on silicon, germanium and other cubic channels", "design": {"channel": "InGaAs2", "host": "Y", "guest": "Si", "share": 0.5, "nitrogen": 0}, "what": "one cell of amorphous Si₂Y₂O₇", "formula": "Y20O70Si20", "method": "Quenched from the melt with the learned potential PET-MAD, which also gave the vibrations, and relaxed with its cell in r²SCAN (our DFT code). The gap with vibrations is from one snapshot, so its difference from the gap at rest is noisy. A gap is at Γ. It passes over one filled level for every 20 anions, and up to as many empty ones that are spread over fewer than ten atoms. The optical permittivity is from r²SCAN in VASP.", "check_against_measurements": {"summary": "This method failed its check, against internal photoemission from one group on 12 channels and photoemission from seven groups on silicon. Between channels, a change in the insulator's conduction edge over the channel's valence edge was 0.68 eV off (root mean square), where 0.5 was allowed and predicting no change gives 0.70. A change of insulator was 0.69 eV off for electrons, against 0.64, and 0.87 for holes, against 0.92. Without silica, both were about twice as far off as predicting no change. Against internal photoemission, the conduction edges of insulators other than silica lay 0.5 eV too low on silicon, on average, and 0.5 eV too high on germanium. Barriers for holes were 0.7 eV too high on average, and Al₂O₃'s and HfO₂'s on silicon 0.9 to 2.3 eV too high. Nine of the alloy channels weren't compared, SiGe among them. The channel's gap, which the barrier for electrons subtracts, is unchecked, as are the density, the permittivity and the bonds.", "properties": {}}, "caveats": ["By our own rule, a cell is partly crystallised if its cations' strongest Bragg peak is over half a perfect crystal's. Glassy ones have 0.15 to 0.4 of it, and some lie between.", "The hybrid's gaps of these glasses can miss those of real films by about 2 eV either way. Silica's is 9.9 eV against a measured 8.9 (Afanas'ev and Stesmans, 2000)."], "quench_ps": 14.1, "partly_crystallised": false, "density_g_cm3": 3.672, "optical_permittivity_zz": 2.874, "gap_ev": {"r2scan": 4.735, "hse06": 5.79, "dielectric_dependent_pbe0": 7.453, "dielectric_dependent_pbe0_with_vibrations": 7.194}, "cations": {"Si": {"anions_around": 4.0, "median_bond_angstrom": 1.624}, "Y": {"anions_around": 6.6, "median_bond_angstrom": 2.335}}, "largest_force_left_ev_angstrom": 0.038, "structure_from_learned_potential": {"lattice_angstrom": [[11.616, 0.0, 0.0], [0.0, 11.616, 0.0], [0.0, 0.0, 11.616]], "sites_fractional": [["O", 0.9565, 0.1631, 0.1733], ["Y", 0.3947, 0.4405, 0.4013], ["O", 0.4676, 0.993, 0.0014], ["O", 0.7932, 0.4509, 0.7646], ["O", 0.4654, 0.048, 0.2306], ["Y", 0.922, 0.8612, 0.8494], ["Y", 0.6291, 0.3895, 0.8339], ["Y", 0.7457, 0.6314, 0.7495], ["Y", 0.6926, 0.9387, 0.6565], ["O", 0.3715, 0.446, 0.2122], ["Si", 0.3251, 0.3507, 0.9333], ["O", 0.7107, 0.3583, 0.0044], ["O", 0.2674, 0.779, 0.9853], ["O", 0.1016, 0.3883, 0.5912], ["O", 0.2517, 0.9493, 0.3266], ["O", 0.5868, 0.5077, 0.1327], ["Si", 0.8932, 0.1277, 0.7886], ["O", 0.8313, 0.885, 0.0205], ["O", 0.7784, 0.5975, 0.3751], ["O", 0.7631, 0.188, 0.8206], ["Si", 0.4878, 0.7585, 0.5165], ["Si", 0.4081, 0.979, 0.1233], ["Si", 0.0492, 0.236, 0.2508], ["O", 0.7974, 0.5651, 0.0744], ["O", 0.0981, 0.721, 0.5762], ["O", 0.5492, 0.2466, 0.445], ["O", 0.0481, 0.923, 0.0943], ["Si", 0.3902, 0.3157, 0.6846], ["O", 0.2918, 0.2159, 0.9437], ["O", 0.5408, 0.2122, 0.8739], ["Y", 0.7137, 0.335, 0.3829], ["Si", 0.8979, 0.5411, 0.4226], ["O", 0.2193, 0.4342, 0.9706], ["O", 0.9612, 0.2093, 0.7011], ["O", 0.2812, 0.612, 0.7814], ["Y", 0.4479, 0.6932, 0.7614], ["O", 0.7263, 0.8151, 0.8172], ["Si", 0.6027, 0.2285, 0.5761], ["O", 0.7337, 0.2748, 0.5701], ["O", 0.9274, 0.6759, 0.9192], ["Si", 0.1073, 0.8381, 0.4953], ["O", 0.1345, 0.7705, 0.3713], ["O", 0.2291, 0.556, 0.4191], ["O", 0.2245, 0.8995, 0.5425], ["Y", 0.1875, 0.2437, 0.5311], ["Si", 0.3164, 0.9503, 0.4506], ["Si", 0.6498, 0.1284, 0.8823], ["Si", 0.9189, 0.8694, 0.1277], ["O", 0.8993, 0.7535, 0.6913], ["O", 0.072, 0.1667, 0.3726], ["O", 0.3498, 0.8679, 0.7873], ["Y", 0.9067, 0.3746, 0.6365], ["O", 0.4357, 0.8747, 0.4501], ["Si", 0.2344, 0.864, 0.8633], ["Y", 0.883, 0.0282, 0.3869], ["O", 0.5856, 0.4816, 0.4048], ["O", 0.7612, 0.3776, 0.2086], ["O", 0.3722, 0.3826, 0.8042], ["O", 0.681, 0.5966, 0.5811], ["O", 0.0008, 0.9198, 0.4859], ["O", 0.3926, 0.6131, 0.0725], ["O", 0.4023, 0.834, 0.1483], ["O", 0.7276, 0.9665, 0.4684], ["Y", 0.1905, 0.8374, 0.1883], ["Si", 0.3993, 0.7456, 0.0355], ["O", 0.1665, 0.227, 0.1655], ["O", 0.3263, 0.1933, 0.6839], ["O", 0.3526, 0.0827, 0.4621], ["O", 0.8714, 0.9239, 0.243], ["O", 0.4403, 0.3949, 0.0057], ["Y", 0.1309, 0.6107, 0.8938], ["O", 0.9192, 0.5792, 0.5573], ["Si", 0.9217, 0.6248, 0.049], ["Y", 0.6457, 0.891, 0.963], ["O", 0.282, 0.2965, 0.3796], ["O", 0.1838, 0.637, 0.2118], ["Y", 0.1191, 0.1014, 0.0182], ["O", 0.5729, 0.7075, 0.4165], ["O", 0.0302, 0.3711, 0.2552], ["O", 0.502, 0.7631, 0.9481], ["O", 0.5314, 0.3119, 0.6661], ["Y", 0.5791, 0.0545, 0.3979], ["O", 0.2719, 0.0145, 0.1205], ["O", 0.5805, 0.5674, 0.8135], ["Si", 0.4511, 0.49, 0.1076], ["O", 0.6039, 0.0114, 0.8175], ["Y", 0.3915, 0.0759, 0.8394], ["O", 0.0499, 0.5727, 0.7295], ["O", 0.5855, 0.0931, 0.5975], ["O", 0.5543, 0.8054, 0.6304], ["O", 0.9648, 0.0962, 0.9056], ["O", 0.3403, 0.397, 0.5831], ["Y", 0.1648, 0.4463, 0.1553], ["Si", 0.7154, 0.456, 0.1035], ["Y", 0.2934, 0.1379, 0.2835], ["Si", 0.9891, 0.6638, 0.644], ["O", 0.8581, 0.0035, 0.7325], ["Si", 0.655, 0.597, 0.4475], ["O", 0.2157, 0.9986, 0.893], ["O", 0.6901, 0.0849, 0.0092], ["O", 0.3968, 0.6642, 0.5649], ["O", 0.9445, 0.7304, 0.1411], ["O", 0.0082, 0.5859, 0.3525], ["Y", 0.7804, 0.2008, 0.1273], ["Si", 0.1401, 0.6305, 0.3437], ["O", 0.8787, 0.4055, 0.4422], ["O", 0.1133, 0.8036, 0.8331], ["Y", 0.2173, 0.5448, 0.6172], ["O", 0.7306, 0.1531, 0.3068], ["O", 0.0317, 0.5392, 0.0528]]}, "structure_after_r2scan": {"lattice_angstrom": [[11.285, -0.104, -0.203], [-0.104, 11.493, 0.188], [-0.203, 0.188, 12.071]], "sites_fractional": [["O", 0.9309, 0.1646, 0.2002], ["Y", 0.3977, 0.4272, 0.3999], ["O", 0.4734, 0.9877, 0.0069], ["O", 0.7922, 0.4641, 0.7553], ["O", 0.4765, 0.0425, 0.2295], ["Y", 0.9211, 0.8545, 0.8475], ["Y", 0.6384, 0.3948, 0.837], ["Y", 0.7268, 0.6385, 0.7135], ["Y", 0.6968, 0.9481, 0.6587], ["O", 0.3818, 0.4225, 0.206], ["Si", 0.3229, 0.35, 0.9274], ["O", 0.7196, 0.3666, 0.0074], ["O", 0.2627, 0.7735, 0.9839], ["O", 0.1005, 0.3895, 0.5825], ["O", 0.257, 0.95, 0.325], ["O", 0.5907, 0.5164, 0.1199], ["Si", 0.8968, 0.1386, 0.7955], ["O", 0.8366, 0.8787, 0.0132], ["O", 0.7755, 0.6174, 0.3722], ["O", 0.7621, 0.1966, 0.819], ["Si", 0.4891, 0.754, 0.5237], ["Si", 0.416, 0.9742, 0.1251], ["Si", 0.0415, 0.2351, 0.2585], ["O", 0.8106, 0.5701, 0.0891], ["O", 0.1025, 0.7212, 0.5776], ["O", 0.5406, 0.2619, 0.4542], ["O", 0.048, 0.9413, 0.1093], ["Si", 0.3903, 0.3095, 0.6864], ["O", 0.2923, 0.2126, 0.9448], ["O", 0.5407, 0.2149, 0.8794], ["Y", 0.7127, 0.3356, 0.3823], ["Si", 0.8941, 0.5545, 0.4241], ["O", 0.2136, 0.4269, 0.966], ["O", 0.9638, 0.2236, 0.7109], ["O", 0.2806, 0.6069, 0.7837], ["Y", 0.4434, 0.6986, 0.7687], ["O", 0.7238, 0.8142, 0.8127], ["Si", 0.6025, 0.2354, 0.5792], ["O", 0.7376, 0.2794, 0.5687], ["O", 0.9369, 0.6771, 0.928], ["Si", 0.1094, 0.833, 0.4886], ["O", 0.1532, 0.7648, 0.3778], ["O", 0.24, 0.5486, 0.4269], ["O", 0.2209, 0.9111, 0.5365], ["Y", 0.183, 0.2444, 0.5232], ["Si", 0.3186, 0.9537, 0.4488], ["Si", 0.6517, 0.13, 0.8817], ["Si", 0.9178, 0.8759, 0.126], ["O", 0.8994, 0.7555, 0.6908], ["O", 0.0599, 0.1669, 0.3803], ["O", 0.3517, 0.873, 0.7969], ["Y", 0.9056, 0.3847, 0.6348], ["O", 0.4405, 0.8789, 0.4661], ["Si", 0.2325, 0.8613, 0.8668], ["Y", 0.8781, 0.0239, 0.3712], ["O", 0.584, 0.4846, 0.3689], ["O", 0.7523, 0.3753, 0.2107], ["O", 0.363, 0.3767, 0.7986], ["O", 0.6656, 0.5639, 0.559], ["O", 0.994, 0.9037, 0.4641], ["O", 0.3792, 0.6041, 0.0797], ["O", 0.4018, 0.8262, 0.1479], ["O", 0.7292, 0.9702, 0.4754], ["Y", 0.1884, 0.8344, 0.1932], ["Si", 0.3954, 0.7384, 0.04], ["O", 0.1538, 0.2149, 0.1721], ["O", 0.3267, 0.1837, 0.6863], ["O", 0.3627, 0.0867, 0.4521], ["O", 0.8504, 0.921, 0.2293], ["O", 0.4411, 0.3988, 0.998], ["Y", 0.127, 0.6003, 0.8887], ["O", 0.9101, 0.5931, 0.554], ["Si", 0.9354, 0.631, 0.0558], ["Y", 0.6473, 0.8857, 0.9564], ["O", 0.2736, 0.2923, 0.372], ["O", 0.1914, 0.6308, 0.2243], ["Y", 0.1272, 0.1049, 0.016], ["O", 0.5555, 0.7038, 0.4175], ["O", 0.0366, 0.3736, 0.255], ["O", 0.5011, 0.7518, 0.9572], ["O", 0.536, 0.3098, 0.6735], ["Y", 0.575, 0.0561, 0.4075], ["O", 0.278, 0.0131, 0.1217], ["O", 0.5778, 0.5691, 0.8034], ["Si", 0.4523, 0.4833, 0.1042], ["O", 0.6001, 0.0147, 0.8171], ["Y", 0.39, 0.0745, 0.8445], ["O", 0.0456, 0.5662, 0.7238], ["O", 0.5858, 0.097, 0.5971], ["O", 0.5781, 0.7866, 0.6287], ["O", 0.9686, 0.1113, 0.9115], ["O", 0.3421, 0.3875, 0.5803], ["Y", 0.1736, 0.4437, 0.1552], ["Si", 0.7211, 0.4601, 0.1051], ["Y", 0.3017, 0.1382, 0.2758], ["Si", 0.989, 0.667, 0.6434], ["O", 0.8622, 0.0122, 0.7425], ["Si", 0.6463, 0.5943, 0.4308], ["O", 0.2114, 0.994, 0.8984], ["O", 0.6989, 0.0826, 0.0026], ["O", 0.3885, 0.6727, 0.5797], ["O", 0.9652, 0.7389, 0.1414], ["O", 0.0107, 0.5924, 0.3604], ["Y", 0.7583, 0.1981, 0.1362], ["Si", 0.1499, 0.6242, 0.3503], ["O", 0.8755, 0.4171, 0.4422], ["O", 0.1128, 0.7982, 0.8243], ["Y", 0.2229, 0.5407, 0.619], ["O", 0.7144, 0.1542, 0.3131], ["O", 0.0459, 0.5442, 0.058]]}, "run_times": ["r²SCAN and HSE06 on the channel's crystal in our DFT code (8 atoms): 279 s on 16 vCPUs (AMD EPYC).", "melt, quench and vibrations of the glass with PET-MAD, 6 runs (110 atoms): 1,613 to 2,934 s each on 4 vCPUs (AMD EPYC).", "r²SCAN relaxation of the glass in our DFT code, 6 runs (110 atoms): 93 to 789 s each on 16 vCPUs (AMD EPYC, Intel Xeon).", "levels of the glass in our DFT code, once with HSE06 and twice with dielectric-dependent PBE0, 6 runs (110 atoms): 239 to 396 s each on 16 vCPUs (AMD EPYC, Intel Xeon).", "melt and quench of the insulator on the channel with PET-MAD, 10 runs (243 atoms): 724 to 1,472 s each on 16 vCPUs (AMD EPYC, Intel Xeon).", "r²SCAN relaxation of the stack in our DFT code, 10 runs (243 atoms): 233 to 810 s each on 16 vCPUs (AMD EPYC, Intel Xeon)."]}